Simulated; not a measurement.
{"material": "amorphous SiO₂/largely crystalline HfO₂ with an oxide layer of 50% Sm and 50% Te", "family": "dipole layers between amorphous silica and largely crystalline hafnia", "design": {"dopant": "Sm", "codopant": "Te", "share": 50}, "added_cations_1e14_per_cm2": {"Sm": 3.63, "Te": 3.63}, "method": "Learned potentials made this structure. NEP89 quenched the two films, and PET-MAD relaxed them, and then, with every mass set to 25 u, melted the middle of the stack at 5000 K, held it at 3200 K for 4.5 ps, cooled it to 1400 K in 9 ps and then to 100 K, and relaxed it. r²SCAN in our DFT code at 500 eV (PAW, Γ point, dipole correction) then relaxed it for up to 12 steps, towards 0.12 eV/Å. Atoms tagged 0 stayed where the potentials put them, and those tagged 2 moved as one body. The undoped stacks' and crystalline oxides' values were calculated beforehand in our DFT code, with the same PAW files. A threshold shift is the vacuum step of a blank, which is the same stack with a layer of HfO₂, less this stack's. The learned potential is poor for open 4f shells, so it melted Y in place of Sm, and only the DFT relaxation tells the two apart. There Sm is trivalent, with its 4f electrons held in the core, so their levels are left out of the gap.", "check_against_measurements": "This method missed its check: for six elements, differences between mean shifts were 0.32 V off, where 0.25 was allowed and predicting no change gives 0.44. That supports a large change's direction, and not its size. The other quantities are unchecked. No measured shift was compared for Sm. No measured shift was compared for Te.", "limits": "There is no silicon channel, gate metal or fixed charge, and the layer was put at the interface by hand. The potentials have no explicit long-range electrostatics. PET-MAD's energies favour large dipoles more than r²SCAN's do, so it probably exaggerates differences between layers. The slab's free faces can set its gap. The melt's height is fixed by an assumed volume for each oxide, which the added thickness mostly repeats.", "note": "This is one small glass. Its step scatters from glass to glass by 0.6 to 1.2 V, depending on the layer, so only the mean of many is a prediction. A state's shares are as our DFT code divides it among the atoms, and another division would give other shares.", "caution": "Some of these results are doubtful; see the notes after them.", "zero_of_the_shifts": "The blank only adds HfO₂ to HfO₂, which should shift nothing, yet its vacuum step lies 0.26 ± 0.05 V from that of the stack with no layer, for an unknown cause. So the zero of these shifts is unsure by about that much, and those from the blank were mostly more negative than the measured ones.", "threshold_shift_of_all_cells_V": {"mean": -0.492, "standard_error": 0.078, "cells": 128, "mean_from_the_stack_with_no_layer": -0.228}, "r2SCAN": {"vacuum_step_hafnia_less_silica_eV": 1.141, "slab_gap_eV": 2.071, "highest_filled_state_shares": {"Si": 0.0, "O": 0.95, "Hf": 0.05, "Te": 0.0, "Sm": 0.0}, "lowest_empty_state_shares": {"Si": 0.01, "O": 0.43, "Hf": 0.03, "Te": 0.5, "Sm": 0.02}, "threshold_shift_V": -3.007, "largest_force_left_eV_per_angstrom": 0.293, "dopants": {"Sm": {"effective_coordination_number": 5.94, "oxygen_bond_angstrom": 2.357, "share_of_its_oxygens_on_Si": 0.18, "share_of_its_oxygens_on_Hf": 0.68}, "Te": {"effective_coordination_number": 3.18, "oxygen_bond_angstrom": 1.913, "share_of_its_oxygens_on_Si": 0.08, "share_of_its_oxygens_on_Hf": 0.58}}, "Si_O_Si_bridges": 45, "oxygens_on_one_Si": 6, "O_O_bonds": 0}, "structure_from_the_learned_potentials": {"cell_angstrom": [10.5, 10.5, 30.0], "elements": "Si O O O O Si O Si O O O O O O O O Si O O O O Si Si O Si Si Si Si O O O O O O O O O Si O O O Si Si O O O Si O Si Si Si Si O O Si O O O O O O O Si Si O O Si Si O Si O O O O O O O Hf O O O O O O Hf Hf Hf Hf Hf Hf Hf O O Hf Hf Hf Hf Hf Hf Hf Hf Hf Hf O O O O O Hf O O O Hf O O Hf O O O O O O O O O O O O O Hf O O Hf O O O O O Hf O O O O O Te O Te O Te O O O O O Sm O O Te Sm O Sm O O O O Sm", "tags": "0000011001100101111111111000100010000001101111100111010010010100111111102211121211121211122221211111122122122111212211122212221222112222111221121111111111111111111111", "positions_angstrom": [[9.438, 1.567, 7.443], [3.667, 6.087, 7.602], [10.252, 8.343, 5.822], [7.912, 2.169, 7.596], [0.241, 3.894, 8.724], [10.161, 7.669, 12.326], [5.501, 1.399, 12.156], [0.986, 3.529, 7.35], [6.335, 0.138, 7.357], [7.072, 5.2, 11.171], [4.715, 0.015, 10.44], [3.45, 8.221, 9.125], [4.907, 9.695, 5.465], [1.529, 2.265, 10.53], [9.073, 8.654, 8.322], [2.285, 4.267, 12.154], [2.012, 5.842, 11.605], [7.543, 0.312, 11.047], [1.409, 5.759, 10.114], [3.971, 9.432, 12.659], [0.027, 8.868, 13.263], [6.394, 6.651, 10.772], [8.702, 1.199, 11.796], [0.759, 6.403, 12.56], [10.454, 5.142, 9.676], [6.342, 1.71, 7.712], [2.511, 9.424, 8.535], [1.383, 8.343, 6.026], [8.728, 7.026, 12.775], [2.467, 2.821, 7.473], [5.47, 8.047, 7.406], [5.261, 2.635, 6.896], [8.173, 2.707, 11.432], [9.355, 0.16, 6.662], [1.267, 4.969, 6.676], [10.402, 2.577, 6.587], [9.43, 6.233, 9.062], [3.481, 10.419, 5.877], [10.253, 1.352, 8.837], [1.726, 10.262, 9.696], [5.339, 6.421, 9.566], [2.72, 5.62, 6.356], [4.232, 7.768, 12.738], [9.746, 4.658, 11.056], [6.089, 1.881, 9.334], [5.684, 7.376, 12.044], [1.946, 2.631, 12.032], [7.583, 8.795, 6.077], [6.082, 9.27, 6.542], [6.08, 0.955, 10.649], [4.189, 0.376, 11.967], [9.001, 7.692, 9.583], [2.229, 6.995, 5.592], [10.128, 0.642, 11.244], [9.071, 9.065, 6.733], [2.196, 9.582, 5.307], [0.662, 2.568, 13.051], [1.453, 8.596, 7.632], [3.56, 4.339, 5.689], [7.521, 7.66, 10.203], [3.37, 10.364, 7.517], [10.057, 8.071, 10.77], [4.518, 7.212, 8.414], [3.714, 2.834, 6.376], [8.951, 1.17, 13.422], [8.503, 4.515, 13.337], [10.3, 1.694, 14.217], [8.31, 4.302, 11.746], [2.994, 1.435, 12.429], [0.677, 0.95, 10.052], [8.465, 8.151, 15.244], [3.457, 1.497, 5.446], [0.304, 9.819, 22.667], [3.808, 2.045, 22.875], [3.182, 8.202, 18.216], [3.402, 0.602, 19.992], [8.42, 9.981, 19.077], [7.307, 0.573, 24.255], [9.467, 5.705, 15.437], [7.303, 9.818, 22.668], [6.0, 2.649, 18.417], [5.54, 3.354, 21.018], [2.172, 3.512, 20.972], [5.555, 6.98, 24.686], [7.25, 2.741, 20.063], [3.806, 0.571, 24.254], [9.873, 0.531, 18.474], [8.765, 6.589, 19.728], [10.376, 9.179, 15.237], [2.055, 8.41, 23.151], [9.056, 3.163, 23.171], [9.054, 4.537, 24.64], [2.057, 1.723, 24.691], [1.593, 7.46, 19.277], [5.556, 8.41, 23.151], [1.676, 10.46, 20.602], [4.965, 0.887, 18.879], [5.756, 4.79, 18.018], [4.895, 7.604, 19.21], [3.919, 4.661, 20.601], [7.22, 9.396, 20.597], [7.305, 5.829, 24.265], [3.805, 5.83, 24.265], [0.162, 5.784, 19.99], [9.055, 6.978, 24.686], [5.554, 9.784, 24.618], [5.644, 6.713, 17.419], [2.053, 4.537, 24.64], [5.556, 3.161, 23.172], [2.017, 5.428, 15.228], [6.532, 0.871, 20.298], [5.436, 8.564, 20.982], [0.305, 5.829, 24.264], [7.023, 4.063, 16.066], [3.803, 4.569, 22.686], [0.306, 0.573, 24.254], [8.898, 8.208, 21.038], [1.802, 6.112, 17.624], [0.491, 3.61, 18.217], [0.304, 4.571, 22.684], [5.555, 4.538, 24.639], [7.306, 4.571, 22.685], [1.903, 8.509, 21.019], [0.306, 2.048, 22.875], [9.058, 9.782, 24.619], [2.054, 6.979, 24.684], [5.512, 5.704, 19.813], [3.806, 7.293, 22.869], [0.304, 7.292, 22.867], [9.056, 8.408, 23.151], [9.014, 3.254, 20.993], [8.656, 2.147, 18.433], [2.057, 3.162, 23.171], [9.056, 1.722, 24.693], [7.305, 7.292, 22.868], [7.307, 2.047, 22.876], [7.085, 7.726, 19.312], [9.414, 10.181, 16.671], [0.342, 3.716, 20.259], [5.558, 1.722, 24.693], [2.056, 9.784, 24.619], [3.486, 1.399, 17.329], [0.868, 9.595, 18.974], [3.801, 9.818, 22.666], [8.012, 6.416, 14.461], [5.241, 1.833, 15.171], [2.859, 6.98, 16.198], [2.518, 2.687, 15.155], [3.409, 1.099, 15.494], [3.168, 6.478, 20.107], [7.809, 4.791, 18.811], [0.426, 1.464, 20.004], [9.4, 7.378, 18.12], [3.19, 6.892, 11.773], [2.361, 3.946, 17.135], [5.679, 9.644, 18.29], [0.683, 0.489, 14.781], [5.597, 3.713, 14.885], [0.399, 4.654, 14.118], [3.847, 4.114, 18.648], [7.7, 8.659, 17.432], [4.493, 4.4, 16.21], [1.45, 8.223, 15.815], [10.031, 2.875, 15.288], [4.123, 7.336, 14.24], [9.048, 3.829, 17.159]]}, "structure_after_r2SCAN": {"cell_angstrom": [10.5, 10.5, 30.0], "elements": "Si O O O O Si O Si O O O O O O O O Si O O O O Si Si O Si Si Si Si O O O O O O O O O Si O O O Si Si O O O Si O Si Si Si Si O O Si O O O O O O O Si Si O O Si Si O Si O O O O O O O Hf O O O O O O Hf Hf Hf Hf Hf Hf Hf O O Hf Hf Hf Hf Hf Hf Hf Hf Hf Hf O O O O O Hf O O O Hf O O Hf O O O O O O O O O O O O O Hf O O Hf O O O O O Hf O O O O O Te O Te O Te O O O O O Sm O O Te Sm O Sm O O O O Sm", "tags": "0000011001100101111111111000100010000001101111100111010010010100111111102211121211121211122221211111122122122111212211122212221222112222111221121111111111111111111111", "positions_angstrom": [[9.438, 1.567, 7.443], [3.667, 6.087, 7.602], [10.252, 8.343, 5.822], [7.912, 2.169, 7.596], [0.241, 3.894, 8.724], [10.18, 7.708, 12.36], [5.385, 1.293, 12.196], [0.986, 3.529, 7.35], [6.335, 0.138, 7.357], [7.078, 5.152, 11.028], [4.585, -0.083, 10.493], [3.45, 8.221, 9.125], [4.907, 9.695, 5.465], [1.453, 2.206, 10.608], [9.073, 8.654, 8.322], [2.201, 4.192, 12.219], [2.018, 5.772, 11.647], [7.426, 0.262, 11.047], [1.428, 5.706, 10.141], [3.994, 9.258, 12.773], [-0.021, 8.858, 13.378], [6.436, 6.616, 10.698], [8.603, 1.153, 11.773], [0.804, 6.469, 12.528], [10.451, 5.131, 9.703], [6.342, 1.71, 7.712], [2.511, 9.424, 8.535], [1.383, 8.343, 6.026], [8.774, 6.986, 12.744], [2.467, 2.821, 7.473], [5.47, 8.047, 7.406], [5.261, 2.635, 6.896], [8.151, 2.658, 11.324], [9.355, 0.16, 6.662], [1.267, 4.969, 6.676], [10.402, 2.577, 6.587], [9.43, 6.233, 9.062], [3.481, 10.419, 5.877], [10.253, 1.352, 8.837], [1.694, 10.243, 9.684], [5.353, 6.399, 9.517], [2.72, 5.62, 6.356], [4.357, 7.585, 12.794], [9.734, 4.631, 11.068], [6.0, 1.789, 9.332], [5.758, 7.362, 11.958], [1.83, 2.546, 12.137], [7.583, 8.795, 6.077], [6.082, 9.27, 6.542], [5.948, 0.873, 10.672], [4.097, 0.233, 12.058], [9.033, 7.699, 9.596], [2.229, 6.995, 5.592], [10.019, 0.556, 11.215], [9.071, 9.065, 6.733], [2.196, 9.582, 5.307], [0.488, 2.502, 13.067], [1.453, 8.596, 7.632], [3.56, 4.339, 5.689], [7.534, 7.661, 10.151], [3.37, 10.364, 7.517], [10.071, 8.106, 10.784], [4.518, 7.212, 8.414], [3.714, 2.834, 6.376], [8.793, 1.133, 13.404], [8.334, 4.467, 13.278], [10.074, 1.749, 14.279], [8.263, 4.244, 11.704], [2.862, 1.287, 12.49], [0.62, 0.906, 10.084], [8.026, 8.296, 15.117], [3.457, 1.497, 5.446], [-0.223, 10.115, 22.795], [3.281, 2.341, 23.003], [2.536, 8.413, 18.32], [2.757, 0.914, 19.989], [7.792, 10.192, 19.083], [6.78, 0.868, 24.384], [9.116, 5.843, 15.404], [6.775, 10.114, 22.797], [5.49, 2.971, 18.474], [5.001, 3.627, 21.108], [1.616, 3.792, 21.089], [5.027, 7.275, 24.815], [6.719, 3.032, 20.148], [3.279, 0.867, 24.382], [9.27, 0.719, 18.52], [8.099, 6.824, 19.849], [9.89, 9.359, 15.3], [1.528, 8.706, 23.279], [8.528, 3.459, 23.299], [8.526, 4.833, 24.768], [1.529, 2.018, 24.819], [0.967, 7.671, 19.578], [5.028, 8.705, 23.279], [1.064, 10.763, 20.721], [4.408, 1.203, 18.998], [5.165, 5.101, 18.181], [4.292, 7.914, 19.415], [3.372, 4.916, 20.763], [6.695, 9.689, 20.721], [6.777, 6.125, 24.394], [3.277, 6.126, 24.393], [-0.438, 6.127, 20.127], [8.527, 7.274, 24.814], [5.026, 10.08, 24.746], [5.026, 7.082, 17.608], [1.526, 4.833, 24.768], [5.029, 3.457, 23.3], [1.49, 5.702, 15.481], [5.99, 1.153, 20.364], [4.885, 8.91, 21.115], [-0.223, 6.124, 24.392], [6.423, 4.87, 16.054], [3.276, 4.865, 22.814], [-0.221, 0.868, 24.382], [8.361, 8.482, 21.12], [1.354, 6.27, 17.905], [-0.123, 3.947, 18.369], [-0.223, 4.866, 22.813], [5.028, 4.833, 24.768], [6.778, 4.867, 22.813], [1.403, 8.818, 21.152], [-0.222, 2.343, 23.004], [8.531, 10.078, 24.747], [1.527, 7.274, 24.813], [4.936, 6.016, 19.964], [3.278, 7.589, 22.998], [-0.223, 7.588, 22.996], [8.528, 8.704, 23.28], [8.468, 3.534, 21.109], [8.108, 2.368, 18.5], [1.53, 3.457, 23.299], [8.529, 2.017, 24.821], [6.778, 7.588, 22.996], [6.78, 2.343, 23.005], [6.468, 8.017, 19.486], [8.893, 10.383, 16.687], [-0.218, 3.983, 20.395], [5.031, 2.018, 24.822], [1.529, 10.08, 24.748], [3.158, 1.812, 17.277], [0.21, 9.793, 19.17], [3.273, 10.114, 22.794], [7.768, 6.557, 14.335], [4.963, 2.633, 15.145], [2.226, 7.301, 16.584], [2.23, 2.983, 15.019], [3.378, 1.592, 15.438], [2.6, 6.749, 20.308], [7.194, 5.003, 18.981], [-0.169, 1.737, 20.052], [8.602, 7.404, 18.116], [3.284, 6.714, 11.855], [1.814, 4.045, 17.247], [4.997, 9.94, 18.373], [0.42, 0.564, 14.92], [4.941, 4.638, 14.9], [0.161, 4.723, 14.111], [3.317, 4.348, 18.809], [6.963, 8.808, 17.425], [3.893, 4.889, 16.394], [0.681, 8.367, 16.287], [9.734, 2.939, 15.319], [4.504, 6.951, 14.235], [8.469, 4.111, 17.189]]}, "notes_on_the_results": {"known_limit": "Where our DFT code holds a lanthanide's 4f shell in the core, it uses pslibrary's PAW files with an added f projector. That projector was set by agreement with VASP, so a repeat in VASP isn't wholly independent. "}, "run_times": ["melt and quench of 2 cells with the learned potential PET-MAD, 64 runs (166 atoms): 2,149 to 7,914 s each on 4 vCPUs (AMD EPYC, Intel Xeon).", "r²SCAN relaxation in our DFT code, 128 runs (166 atoms): 129 to 959 s each on 16 vCPUs (AMD EPYC, Intel Xeon).", "HSE06 single point in our DFT code, 4 runs (166 atoms): 522 to 1,186 s each on 16 vCPUs (AMD EPYC, Intel Xeon)."]}